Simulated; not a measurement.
{"material": "amorphous Ge₂₉As₂₁Te₄₂Se₈", "nominal_atomic_percent": {"As": 21.0, "Ge": 29.0, "Se": 8.0, "Te": 42.0}, "how_its_cells_were_made": "A learned potential (a NEP) cooled 6 melts of about 100 atoms (starting temperature 1200 K) at 0.7 K/ps, under 0.3 GPa, and another, PET-MAD, annealed them. VASP, in r²SCAN+rVV10 without spin, then relaxed each glass's atoms and volume at 0 K. The melts were cooled under a load, which was chosen to bring six trial glasses near their measured densities. So fast a quench leaves more disorder than a real glass has, and the composition may really crystallise or unmix.", "cell": "Number 4 of 6. One cell's values scatter about the glass's.", "atoms_in_the_cell": {"As": 22, "Ge": 30, "Se": 8, "Te": 43}, "structure": {"method": "A learned potential's quench, last relaxed in r²SCAN+rVV10 by our DFT code.", "cubic_cell_side_angstrom": 14.789, "positions_angstrom": {"As": [[13.97, 10.07, 13.53], [10.05, 0.16, 7.14], [3.87, 14.18, 11.5], [6.91, 3.44, 10.53], [1.45, 1.05, 3.07], [3.47, 1.72, 8.93], [14.28, 6.54, 0.48], [5.39, 9.36, 8.47], [1.06, 8.63, 8.63], [7.71, 10.05, 9.08], [9.06, 6.93, 4.19], [9.03, 4.54, 4.98], [12.33, 3.12, 9.98], [5.87, 8.6, 6.13], [11.28, 12.83, 7.58], [8.88, 3.85, 11.98], [13.7, 8.1, 9.71], [5.01, 0.81, 13.17], [13.01, 14.15, 8.81], [10.7, 12.84, 12.82], [8.46, 6.93, 0.1], [7.1, 8.71, 13.79]], "Ge": [[1.59, 1.23, 0.59], [1.42, 6.48, 7.18], [6.14, 6.33, 7.07], [0.24, 4.39, 1.44], [12.62, 13.29, 5.52], [2.82, 6.96, 2.97], [10.49, 7.03, 13.49], [2.96, 4.02, 9.53], [1.28, 11.98, 6.82], [8.02, 13.69, 6.34], [14.76, 8.32, 11.9], [10.55, 12.45, 0.5], [12.27, 4.1, 5.79], [6.22, 11.52, 14.75], [12.51, 10.25, 9.01], [6.1, 2.06, 6.84], [5.06, 8.27, 0.52], [7.47, 5.31, 13.35], [11.11, 4.48, 1.79], [14.38, 2.83, 8.65], [1.67, 7.65, 0.84], [8.1, 9.56, 6.65], [4.88, 14.12, 3.65], [8.09, 7.72, 9.95], [7.32, 0.4, 12.42], [5.15, 3.08, 12.27], [14.46, 7.04, 4.0], [3.33, 14.24, 0.52], [4.53, 11.61, 7.87], [11.67, 9.16, 13.97]], "Se": [[14.2, 2.68, 6.31], [1.91, 3.53, 0.03], [0.72, 4.89, 9.28], [5.7, 4.17, 14.36], [3.31, 7.36, 13.94], [8.09, 5.93, 8.36], [7.47, 1.17, 10.16], [3.1, 4.21, 11.87]], "Te": [[10.27, 8.2, 6.14], [6.13, 7.13, 11.74], [8.34, 11.54, 4.93], [10.14, 9.97, 1.14], [8.81, 3.52, 2.56], [11.11, 0.51, 4.76], [4.47, 10.47, 1.73], [2.39, 8.5, 10.99], [7.1, 0.74, 4.67], [3.57, 11.6, 5.5], [1.89, 13.22, 13.1], [11.69, 0.67, 10.69], [10.46, 6.97, 10.84], [1.86, 8.49, 4.85], [3.47, 1.86, 6.3], [13.0, 11.43, 3.74], [0.77, 10.09, 0.81], [14.09, 10.24, 6.63], [1.81, 13.31, 2.62], [8.96, 1.89, 13.78], [6.3, 4.4, 5.26], [1.41, 4.83, 3.78], [10.63, 10.36, 11.86], [13.08, 2.77, 2.15], [6.34, 13.43, 8.33], [13.44, 6.52, 6.41], [1.12, 1.02, 9.74], [0.25, 14.23, 6.11], [9.05, 14.04, 1.87], [6.24, 13.98, 1.12], [11.48, 4.67, 14.02], [11.37, 6.82, 2.91], [12.89, 13.08, 1.49], [2.31, 12.04, 9.23], [4.75, 11.82, 12.36], [4.16, 6.24, 8.77], [8.12, 12.7, 12.33], [4.03, 1.8, 2.87], [14.6, 5.87, 12.77], [5.35, 6.54, 2.48], [14.65, 0.32, 13.62], [13.96, 12.16, 10.25], [10.8, 3.71, 8.0]]}}, "density": {"method": "The volume that VASP's r²SCAN+rVV10 gave after the learned potential's quench.", "known_error": "It was about 4% under the measured density in 32 chalcogenide glasses and films.", "g_per_cm3": 5.11}, "thermal_conductivity": {"method": "Calculated by the harmonic theory of Allen and Feldman, in r²SCAN+rVV10 without spin, by our plane-wave PAW DFT code. That relaxed the cell's atoms again at its volume, to 0.003 eV/Å, and found its force constants by perturbation theory, at 300 eV and Γ. They were interpolated to 4×4×4 wavevectors, with the long-ranged forces of the Born charges. A mode's diffusivity sums its couplings to the others by the heat flux, and we gave that sum's delta function a Gaussian's standard deviation of 0.34 meV, which is four spacings of the lower half of the modes. The modes have Bose–Einstein statistics, and the structure is frozen at every temperature. Anharmonicity, the long free paths of sound waves, any electrons' heat and a film's interfaces are left out.", "known_error": "It usually reads low, and it failed its check on changes. For about 35 chalcogenide glasses and films at room temperature, it gave a median of about 0.75 of the measured value, and 0.6 to 1.15 for eight in ten. Most bulk selenides read about 0.7, as did Ge₂Sb₂Te₅, the best-measured film, while one laboratory's films and two Te-rich glasses mostly read high. It followed the changes among bulk Ge–Ga–Se glasses, but among like tellurides it did worse than assuming none. Other temperatures are unchecked, and many such glasses soften or crystallise below 600 K.", "at_300_k_w_per_m_k": 0.135, "along_x_y_and_z_at_300_k_w_per_m_k": [0.141, 0.137, 0.126], "by_temperature_w_per_m_k": {"100 K": 0.125, "150 K": 0.131, "200 K": 0.133, "250 K": 0.134, "300 K": 0.135, "400 K": 0.135, "500 K": 0.136, "600 K": 0.136}}, "dielectric_response": {"method": "Perturbation theory in r²SCAN+rVV10 by our DFT code, on one shifted k-point, with the ions' part from the harmonic modes at Γ. One soft mode can dominate that part in a cell.", "known_error": "These weren't checked against measurements, and defect levels in a quenched cell's gap can inflate them. In 99 chalcogenide cells the electronic constant was a median 6% above that of a method in VASP, and the static one 9%. In this cell, the program warned that the k-points may be too few for this response.", "electronic_dielectric_constant": 13.7, "static_dielectric_constant": 19.5, "mean_born_charges_e": {"As": 0.13, "Ge": 1.87, "Se": -1.61, "Te": -1.07}}, "run_times": ["r²SCAN+rVV10 relaxation, perturbation theory with a field and Allen–Feldman sums in our DFT code (103 atoms): 3,358 s on 16 vCPUs (AMD EPYC)."]}